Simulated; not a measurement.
{"formula": "Hg2BrF2", "space_group": "P-1", "property": "electric field gradients and quadrupole couplings", "method": {"name": "r²SCAN+rVV10", "program": "dft", "known_error": "These runs use's own PAW data, which differ from the ground state's."}, "notes": ["The gradients are for atoms at rest. Vzz is the tensor's principal value of largest size. A coupling is the size of eQVzz/h, for the isotope's tabulated quadrupole moment Q (Stone, IAEA, INDC(NDS)-0833, 2021). A site's number counts its element's sites in the structure's order.", "Spin–orbit coupling is left out, which can move the gradients at and beside Hg. In our tests it moved some heavy elements' by next to nothing, and Bi's in Bi₂Se₃ by over half.", "The remaining notes are on the crystal's structure and ground state.", "The gap of a halide in r²SCAN+rVV10 is typically 25 to 35% too narrow, by our tests."], "caution": "The crystal's structure or ground state is in some doubt; see the notes after the results.", "structure": {"cell": {"a": 3.997, "b": 6.711, "c": 8.417, "alpha": 108.21, "beta": 96.29, "gamma": 105.24}, "sites": [["Hg", "2i", 0.0979, 0.4851, 0.3583], ["Hg", "2i", 0.3215, 0.1894, 0.9237], ["Br", "2i", 0.2201, 0.9589, 0.3172], ["F", "2i", 0.1928, 0.8017, 0.9144], ["F", "2i", 0.4622, 0.5014, 0.1793]], "relaxed_in": "r²SCAN+rVV10", "starting_structure": "a calculated one from the Alexandria database"}, "values": {"sites": {"Hg1": {"Vzz_1e21_V_per_m2": -37.3, "asymmetry": 0.39, "Vzz_axis": "at 19° to its shortest bond (to F)", "isotope": "201Hg", "quadrupole_coupling_size_MHz": 349, "highest_NQR_line_MHz": 179}, "Hg2": {"Vzz_1e21_V_per_m2": -24.8, "asymmetry": 0.38, "Vzz_axis": "at 17° to its shortest bond (to F)", "isotope": "201Hg", "quadrupole_coupling_size_MHz": 232, "highest_NQR_line_MHz": 119}, "Br": {"Vzz_1e21_V_per_m2": 31.1, "asymmetry": 0.16, "isotope": "79Br", "quadrupole_coupling_size_MHz": 232, "highest_NQR_line_MHz": 117}, "F1": {"Vzz_1e21_V_per_m2": 6.35, "asymmetry": 0.6}, "F2": {"Vzz_1e21_V_per_m2": 7.77, "asymmetry": 0.5}}}, "ground_state": {"method": "r²SCAN+rVV10", "program": "dft", "energy_above_hull_meV_per_atom": 20, "magnetic_order": "none"}, "notes_on_the_results": {"notes": ["We haven't compared a gradient at Hg1 and Hg2 with measurement, so the known error doesn't cover it.", "The remaining notes are on the crystal's structure and ground state.", "The crystal's relaxation moved far from the starting structure.", "The crystal's strongest bonds, judged by their lengths, formed chains before its relaxation, and now form a three-dimensional network."]}, "run_times": {"this_property": ["r²SCAN+rVV10 single point with electric field gradients (10 atoms, 240 k-points): 23 s on 4 vCPUs (Intel Xeon)."]}}